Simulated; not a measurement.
{"what": "Modifying a surface, as before an etch: OH replaced by F, on Si(111), with one OH on each top Si atom", "coverage": "1 exchange in the cell, which is 0.9 per nm², or 1/9 for each (1×1) cell of the unreconstructed face", "series": "The coverage changes, through 1, 3, 6 and 9 in the cell.", "method": "Plane-wave PAW DFT in our DFT code, with a smooth cutoff centred on 570 eV, a Γ-centred 3×3 mesh, a dipole correction, and Gaussian smearing of 0.02 eV, extrapolated to zero. Slabs and gases were relaxed in r²SCAN+rVV10. RPBE, rev-vdW-DF2 and HSE06 are single points on the r²SCAN+rVV10 structures and lattice, and of those only rev-vdW-DF2 has dispersion. The cell keeps the untreated lattice, so a modified layer can be strained. Energies have no zero-point, thermal or spin–orbit terms, and none is a barrier. Each slab's energy had a search for lower electronic states, spin-polarised ones included (a lighter one in HSE06). Each gas is the lowest of a few shapes, in each functional's own lowest spin, which needn't be the measured ground state.", "starting_surface": "H₁₈O₉Si₅₄, over 115.2 Å². The slab was cut from the bulk crystal, with 3 bilayers and an H-capped back. The lowest bilayer and its H are held. The best arrangements from annealing with the learned potential PET-MAD-S were at most 0.01 eV lower in DFT. The full, ordered layer is an idealised ending.", "search": "Basin hopping with short anneals, on the learned potentials PET-MAD-XS and PET-MAD-S (1.6), which have no spin, tried 3,071 structures, with the added atoms on the surface, in its bonds and beneath it. The lowest structures with other added elements were also tried here, first on a learned potential. The surface's own atoms could move, but none was added or lost beyond the exchange, which fixes only the net composition. A structure didn't count if a molecule had come off (but for a hydride that hydrogen bonds hold), if two like added atoms had bonded, if one lay among the held atoms, or if it stood over 6 Å above the starting top. Nor did one in which another OH had come apart, though that can be downhill by itself. DFT calculated 8 of them and relaxed 8, with PET-MAD-S choosing the optimiser's steps. The lowest in this cell needn't be the real surface's form, nor one that it can reach.", "known_errors": "This kind's check against measurements passed for structures, and missed for energies and levels. In r²SCAN+rVV10, 25 bond lengths of adatoms on metals, Si and Ge were off by a mean 1.3% (0.03 Å), and the commonest site was right in all 30 layers, though for I on Ni(100) the lowest structure was a rebuilt one, and not the measured overlayer. It overbound H, O, Cl and I on metals by a mean 12% of the bond to the free atom (0.41 eV in 14 cases, against a mark of 8%), and by 28% in the four with a halogen. On those 14, rev-vdW-DF2 erred by 12% and RPBE by 5%. They take the lowest calculated coverage, which can be below the measured one. In r²SCAN+rVV10, eight changes of a work function, ionisation energy or electron affinity were off by a mean 38% (0.51 eV, against a mark of 25%), and 11 of 12 measured signs were right. The largest error was 87% (2.6 eV), for O on diamond, where the search found a rebuilt layer that the real surface needn't have. No binding energy was checked on a semiconductor. Against nine measured enthalpies of reactions among main-group gases, the bare electronic energies were off by a mean 2% (0.16 eV) in r²SCAN+rVV10, 8% in RPBE, 5% in rev-vdW-DF2 and 2% in HSE06. Against four of tungsten's fluorides, which also lack spin–orbit coupling, r²SCAN+rVV10 overbound by a mean 7% (0.9 eV). Removal energies haven't been checked against measurements, and aren't etch rates. They can jump by several eV between coverages, with how well the hole heals. Of about 1,600 whose remaining atoms another calculation also reached, a fifth were over 10% lower with the rest in its lowest known form. RPBE's removal energies can be far below the others'. In one test each on Si, TiN and HfO₂, relaxing the slabs in RPBE at its own volume raised them by 1, 5 and 19% (up to 0.65 eV), which closed under a fifth of that difference. A second search, twice as hard and from another seed, ended over 0.05 eV a cell above or below the first in 3 of 78 plain overlayers, and in 33 of 76 rebuilt layers. Those 33 differed by a median 3% of the mean reaction energy (0.04 eV), and four by over 10%. On the same structures and one k-point, VASP differed from our DFT code by a mean 0.7% in both 173 reaction energies (0.01 eV) and 100 removal energies (0.03 eV).", "lowest_structure_in_r²SCAN+rVV10": "The added atoms lie on the surface, and break none of its back bonds.", "reaction_energies_eV (negative is downhill)": [{"reaction": "OH(surface) + HF(g) → F(surface) + H₂O(g)", "mean_from_the_starting_surface": {"r²SCAN+rVV10": -0.32, "RPBE": -0.37, "rev-vdW-DF2": -0.3, "HSE06": -0.34}, "methods_on_its_sign": "they agree"}, {"reaction": "OH(surface) + 1/2 F₂(g) → F(surface) + 1/2 O₂(g) + 1/2 H₂(g)", "mean_from_the_starting_surface": {"r²SCAN+rVV10": -0.65, "RPBE": -0.71, "rev-vdW-DF2": -0.58, "HSE06": -0.63}, "methods_on_its_sign": "they agree"}], "taking_off_an_atom": {"about": "The energy to take one atom of the surface into the gas, alone or with ligands from within 5 Å. PET-MAD-S ranked up to 12 unlike atoms that have enough within that reach, mostly with only their own and the nearest others, and DFT relaxed what the easiest of those left behind. That had no further search, so each value is an upper bound on its reaction's energy in this cell. A lone atom was taken from a modified site. Bonds and moves are net changes, since a like atom can drop into the hole. Only these products were tried.", "from_this_surface": [{"leaves_as": "SiF(g)", "its_unpaired_electrons_in_r²SCAN+rVV10": 1, "energy_eV": {"r²SCAN+rVV10": 6.2, "RPBE": 5.09, "rev-vdW-DF2": 5.56, "HSE06": 6.13}, "methods_on_the_sign": "they agree", "bonds_cut": {"Si–Si": 3}, "its_ligands": "It had 1 of its 1 ligand already. For this product no atom was tried with its neighbours' ligands, which could cost less.", "atoms_tried": 1, "largest_move_of_the_rest_Å": 0.14, "doubts": ["Some of these results are doubtful; see the notes after them."], "notes_on_the_results": {"doubts": ["It has little or no gap in r²SCAN+rVV10, and the mesh was chosen for a slab with one."]}}], "from_the_starting_surface": [{"leaves_as": "Si(g)", "its_unpaired_electrons_in_r²SCAN+rVV10": 2, "energy_eV": {"r²SCAN+rVV10": 7.1, "RPBE": 6.37, "rev-vdW-DF2": 6.67, "HSE06": 7.08}, "methods_on_the_sign": "they agree", "bonds_cut": {"Si–Si": 3, "Si–O": 1}, "net_bonds_gained_by_the_rest": {"Si–O": 1}, "atoms_tried": 2, "largest_move_of_the_rest_Å": 2.21}]}, "the_modified_layer": {"about": "All in r²SCAN+rVV10, as means over each group. For the surface's own atoms, two numbers are the values before and after the modification. Bonds are judged by distance. A back bond joins two of the starting surface's atoms, other than H and terminal groups, and counts as broken once it's 25% longer or another atom has gone into it. ICOHP (more negative for a stronger covalent bond, and not a bond energy) and the bond order ICOBI come from our DFT code's own, still provisional projection, and compare only between bonds of the same elements. Bader's charges are left out where their basins are in doubt. Löwdin's depend on the projection, and show only trends.", "added_atoms": [{"atoms": "1 F, bonded to 1 Si", "height_over_those_Å": 1.62, "Bader_charge_e": -0.88, "Löwdin_charge_e": -0.48, "F–Si": {"length_Å": 1.623, "ICOHP_eV": -7.79, "ICOBI": 0.63}}], "lowest_and_highest_added_atom_over_the_starting_top_Å": [-0.55, -0.55], "mean_distance_to_the_nearest_like_added_atom_Å": {"F": 11.53}, "the_surface's_atoms": [{"atoms": "1 Si, bonded to 1 F of the added atoms", "rise_Å": -0.03, "Bader_charge_e": [0.87, 0.75], "change_of_Löwdin_charge_e": 0.07, "back_bonds_an_atom": {"before": 3.0, "kept": 3.0}, "kept_back_bonds": {"to": "Si", "length_Å": [2.351, 2.347], "ICOHP_eV": [-5.62, -5.7], "ICOBI": [0.891, 0.902]}}], "broken_back_bonds_in_the_cell": 0}, "levels_eV": {"about": "The edges are the highest filled and lowest empty levels on the mesh, from the vacuum over the top face. The whole slab's are often states of its untreated back, so the upper half's take only levels with a third or more of their weight above about the starting slab's middle, and can jump by 1 eV or more as a level crosses that share. They are a thin slab's, which may be surface states, and aren't the bulk's ionisation energy or electron affinity.", "edges": {"r²SCAN+rVV10": {"before": {"whole_slab": [-4.36, -3.26], "upper_half": [-4.36, -3.26]}, "after": {"whole_slab": [-4.57, -3.46], "upper_half": [-4.57, -3.46]}}, "HSE06": {"before": {"whole_slab": [-4.7, -3.17], "upper_half": [-4.7, -3.17]}, "after": {"whole_slab": [-4.92, -3.38], "upper_half": [-4.92, -3.38]}}}, "rise_of_the_vacuum_level_over_the_held_atoms'_potential": {"r²SCAN+rVV10": 0.21, "RPBE": 0.2, "rev-vdW-DF2": 0.2, "HSE06": 0.21}}, "other_structures": {"others_that_r²SCAN+rVV10_relaxed_to_within_0.01_to_0.2_eV_a_cell": 2, "some_with_other_sites_or_bonds (which needn't be the next lowest)": [{"r²SCAN+rVV10_energy_above_this_one_eV_a_cell": 1.06, "added_atoms": "1 F bonded to 1 Si. Broken bonds of the surface's own: 1. New ones: 1."}]}, "structure": {"about": "Relaxed in r²SCAN+rVV10, in Cartesian Å, and without its 45 deepest atoms.", "cell": [[11.531, 0.0, 0.0], [-5.766, 9.986, 0.0], [0.0, 0.0, 30.0]], "added": ["F 7.69 4.36 12.13"], "others": ["H 3.96 5.05 12.71", "H -0.19 5.07 12.70", "H 9.82 1.74 12.68", "H -1.75 8.49 12.68", "H 5.56 1.76 12.67", "H 5.60 8.51 12.67", "H 1.97 8.52 12.66", "H 1.96 1.89 12.65", "O 5.67 7.66 12.21", "O -1.83 7.65 12.21", "O -0.05 4.25 12.21", "O 1.93 1.03 12.21", "O 3.88 4.23 12.21", "O 1.93 7.67 12.21", "O 5.71 0.94 12.20", "O 9.66 0.92 12.19", "Si 5.75 7.75 10.56", "Si -1.90 7.75 10.55", "Si -0.01 4.40 10.55", "Si 3.85 4.39 10.55", "Si 1.92 1.09 10.54", "Si 1.93 7.75 10.54", "Si 5.75 1.07 10.53", "Si 9.62 1.07 10.53", "Si 7.69 4.41 10.51", "Si -3.84 8.85 9.80", "Si 1.92 5.52 9.79", "Si 5.76 5.54 9.78", "Si -1.92 5.54 9.77", "Si 7.69 2.19 9.77", "Si 0.00 2.20 9.75", "Si 0.01 8.85 9.74", "Si 3.84 2.19 9.74", "Si 3.84 8.85 9.74"]}, "run_times": ["r²SCAN+rVV10 relaxation of the starting surface in our DFT code, with other functionals' single points (81 atoms): 417 s on 16 vCPUs (AMD EPYC).", "r²SCAN+rVV10 relaxations of a gas in our DFT code, with other functionals' single points, 7 runs (1 to 3 atoms): 29 to 1,851 s each on 8 vCPUs (AMD EPYC).", "relaxations with the treatment undone, on the learned potential PET-MAD-S (1.6): 535 s on 16 vCPUs (AMD EPYC).", "r²SCAN+rVV10 relaxations of the surfaces that products leave behind, in our DFT code, with other functionals' single points, 2 runs (78 to 80 atoms): 2,016 to 3,239 s each on 16 vCPUs (AMD EPYC).", "HSE06 single points in our DFT code, from r²SCAN+rVV10's states, 2 runs (78 to 80 atoms): 52 to 55 s each on one H100.", "basin hopping on the learned potentials PET-MAD-XS and PET-MAD-S (1.6), 2 runs (80 atoms): 839 to 968 s each on 16 vCPUs (AMD EPYC, Intel Xeon).", "r²SCAN+rVV10 relaxations of a coverage's candidates in our DFT code, with other functionals' single points (80 atoms): 1,390 s on 16 vCPUs (AMD EPYC).", "relaxations with a learned potential, and not DFT (80 atoms): 1 s on one shared H100."]}